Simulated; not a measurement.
{"formula": "ScPt3Si2", "space_group": "C2/m", "property": "electric field gradients and quadrupole couplings", "method": {"name": "r²SCAN", "program": "dft", "known_error": "These runs use's own PAW data, which differ from the ground state's."}, "notes": ["The gradients are for atoms at rest. Vzz is the tensor's principal value of largest size. A coupling is the size of eQVzz/h, for the isotope's tabulated quadrupole moment Q (Stone, IAEA, INDC(NDS)-0833, 2021). A site's number counts its element's sites in the structure's order.", "Spin–orbit coupling is left out, which can move the gradients at and beside Pt. In our tests it moved some heavy elements' by next to nothing, and Bi's in Bi₂Se₃ by over half."], "caution": "Some of these results are doubtful; see the notes after them.", "values": {"sites": {"Sc1": {"Vzz_1e21_V_per_m2": 5.37, "asymmetry": 0.7, "isotope": "45Sc", "quadrupole_coupling_size_MHz": 28.6, "highest_NQR_line_MHz": 5.8}, "Sc2": {"Vzz_1e21_V_per_m2": 2.71, "asymmetry": 0.46, "isotope": "45Sc", "quadrupole_coupling_size_MHz": 14.4, "highest_NQR_line_MHz": 3.02}, "Pt1": {"Vzz_1e21_V_per_m2": -11.9, "asymmetry": 0.16, "Vzz_axis": "at 26° to its shortest bond (to Si)"}, "Pt2": {"Vzz_1e21_V_per_m2": -5.8, "asymmetry": 0.49, "Vzz_axis": "at 56° to its shortest bond (to Si)"}, "Pt3": {"Vzz_1e21_V_per_m2": -9.82, "asymmetry": 0.51, "Vzz_axis": "at 63° to its shortest bond (to Si)"}, "Pt4": {"Vzz_1e21_V_per_m2": 13.6, "asymmetry": 0.91, "Vzz_axis": "along b"}, "Pt5": {"Vzz_1e21_V_per_m2": -8.34, "asymmetry": 0.65, "Vzz_axis": "towards a neighbouring Pt"}, "Si1": {"Vzz_1e21_V_per_m2": -2.82, "asymmetry": 0.09}, "Si2": {"Vzz_1e21_V_per_m2": -1.64, "asymmetry": 0.86}, "Si3": {"Vzz_1e21_V_per_m2": 4.1, "asymmetry": 0.17}}}, "structure": {"cell": {"a": 16.068, "b": 3.864, "c": 9.732, "beta": 107.45}, "sites": [["Sc", "2a", 0, 0, 0], ["Sc", "4i", 0.151, 0, 0.6867], ["Pt", "2d", 0, 0.5, 0.5], ["Pt", "4i", 0.0355, 0, 0.322], ["Pt", "4i", 0.225, 0, 0.3841], ["Pt", "4i", 0.3226, 0, 0.0474], ["Pt", "4i", 0.3888, 0, 0.816], ["Si", "4i", 0.1978, 0, 0.1306], ["Si", "4i", 0.3621, 0, 0.5513], ["Si", "4i", 0.4568, 0, 0.2198]], "relaxed_in": "r²SCAN", "starting_structure": "a calculated one from the Alexandria database"}, "ground_state": {"method": "r²SCAN", "program": "dft", "energy_above_hull_meV_per_atom": 52, "magnetic_order": "none"}, "notes_on_the_results": {"notes": ["By Löwdin's projections in the DFT code, Pt1's d orbitals hold 8.95 electrons, and dxy + dx²−y² − (dxz + dyz)/2 − dz² is +0.05, with z along the axis of Vzz; Pt3's d orbitals hold 9.02 electrons, and dxy + dx²−y² − (dxz + dyz)/2 − dz² is −0.01, with z along the axis of Vzz; Pt4's d orbitals hold 9.01 electrons, and dxy + dx²−y² − (dxz + dyz)/2 − dz² is −0.12, with z along the axis of Vzz. These counts move charge from anions to cations, so they compare only between sites with like neighbours, and to about 0.03 electron. A positive imbalance makes Vzz more positive, but uneven p orbitals, which aren't counted, often outweigh it.", "The gradient at Pt1, Pt2, Pt3, Pt4 and Pt5 is what is left of large parts that cancel.", "At Sc1, Sc2, Si1, Si2 and Si3, a coarser mesh of k-points may change the gradient by up to a quarter, or by 0.04 × 10²¹ V/m² where it is small.", "We haven't compared a gradient at Pt1, Pt2, Pt3, Pt4 and Pt5 with measurement, so the known error doesn't cover it.", "Where the asymmetry is near 1, Vzz's sign and axis say little."]}, "run_times": {"this_property": ["r²SCAN single point with electric field gradients (18 atoms, 768 k-points): 86 s on 16 vCPUs (Intel Xeon).", "r²SCAN single point with electric field gradients on a coarser k-mesh as a check (18 atoms, 375 k-points): 2.5 min on 4 vCPUs (Intel Xeon).", "r²SCAN single point (18 atoms, 375 k-points): 25 s on 16 vCPUs (AMD EPYC).", "Together these used 40 vCPU-minutes."]}}